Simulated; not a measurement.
{"material": "Aea2 Si₂CN₄(100) on Fm-3m Cu(110)", "what": "A dielectric film's permittivity, and the inverse capacitance of its ideal interface, calculated in r²SCAN+rVV10", "check_against_measurements": "The interface capacitance from this method failed its check against measurements, so it is only an ideal, abrupt interface's and shouldn't be taken for a real device's. On six measured capacitors it did worse than guessing, being about 60 m²/F too low for two of amorphous Al₂O₃, for which sapphire stood in, and from 7 too low to 9 too high for the others. The permittivities were far better than guessing, but also missed the bars that were set beforehand: the static one through a few crystals with soft modes, and the electronic one narrowly.", "cell": {"method": "Both lattices are from r²SCAN+rVV10 in VASP, and the electrode is strained to fit the film. This is the pair's smallest fit, whose faces needn't be those that would grow. The learned potential PET-MAD, with D3's dispersion, relaxed 32 placings and chose the endings and how the two lie. r²SCAN+rVV10 in our DFT code then relaxed the stack to 0.01 eV/Å, within any symmetry that it nearly had, and with the electrode's last 3 Å held where that potential left it. The DFT runs have no spin. It wasn't searched for unstable modes, and nothing tests whether the two would react.", "film": {"bulk_lattice_lengths_A": [5.447, 13.937, 4.835], "atoms": 63, "thickness_between_outer_atoms_A": 22.8, "plane_at_the_interface_before_relaxing": "1 Si and 1 N"}, "electrode": {"bulk_lattice_lengths_A": [3.569, 3.569, 3.569], "atoms": 32, "thickness_between_outer_atoms_A": 9.2, "plane_at_the_interface_before_relaxing": "4 Cu", "strain_in_the_plane": "−2.4% and −4.2%"}, "shortest_distance_across": "2.11 Å, from the electrode's Cu to the film's N"}, "definitions": "The permittivity is along the film's normal. For a film of thickness t, 1/C per area is t/(ε ε₀) plus this one interface's inverse capacitance, and a capacitor's other interface adds its own. t counts from where the film would begin if all its atoms had the density of its middle, and each Å by which that plane is moved into the film adds 11.29/ε m²/F. A negative value only means that the film acts thinner than t. The added oxide thickness is the same quantity in Å of SiO₂. The electrode's imperfect screening is included. A small part of that, the Fermi level's rise within its bands, was worked out from its levels outside the program. Here t counts from 0.64 Å above the electrode's highest atom. Our DFT code's own output counts t from the input's dielectric_boundary, midway between the two sides, and lacks that small part, so it prints another value.", "with_relaxed_ions": {"method": "r²SCAN+rVV10, on 6×4 k-points with 0.15 eV of Gaussian smearing. A charged sheet over the film draws in 3×10¹² electrons per cm², and the values come from a straight line through the potential's change in the film. The ions relax in its field, at 0 K, with the film free along its normal and in shear but clamped in its plane. Constant forces cancel those that the first relaxation left.", "program": "Our DFT code (PAW, 500 eV)", "known_error": "The permittivity was a median of 4% from measurements at room temperature, on 39 crystals, but four of the five measured above 30 came out 18 to 110% too high. The inverse capacitance failed its check, and in trials on about 40 stacks a thicker film, a tighter relaxation or an electrode's finer k-mesh moved it by up to 0.8 m²/F, but for one that then fell into another structure.", "errors_from_the_lines_bend_and_any_leak_alone": {"permittivity": 0.01, "inverse_capacitance_m2_per_F": 0.06}, "static_permittivity": 5.12, "inverse_interface_capacitance_m2_per_F": -1.8, "added_oxide_thickness_A": -0.6}, "with_frozen_ions": {"method": "r²SCAN+rVV10, on 6×4 k-points with 0.15 eV of Gaussian smearing. A charged sheet over the film draws in 3×10¹² electrons per cm², and the values come from a straight line through the potential's change in the film. The ions are frozen.", "program": "Our DFT code (PAW, 500 eV)", "known_error": "The permittivity was 5% too high on average, against 36 measured crystals. This inverse capacitance wasn't compared with measurements. A k-mesh twice as fine moved it by up to 0.3 m²/F on ten electrodes. VASP repeated it within 0.5 on five of the six stacks that had a value in both codes.", "errors_from_the_lines_bend_and_any_leak_alone": {"permittivity": 0.004, "inverse_capacitance_m2_per_F": 0.06}, "electronic_permittivity": 2.89, "inverse_interface_capacitance_m2_per_F": -2.8, "added_oxide_thickness_A": -1.0}, "bulk_crystal": {"method": "The dielectric response of the film's bulk crystal in r²SCAN+rVV10, along the film's normal, at 0 K and in a fixed cell", "program": "our DFT code", "known_error": "Against measurements, the electronic value was 5% too high on average (41 crystals). The static one was a median of 5% off (43), but up to 60% too high where a mode is soft, and over three times too high in rutile.", "pressure_at_this_lattice_GPa": -0.2, "static_permittivity": 5.17, "electronic_permittivity": 2.85}, "structure": {"about": "As relaxed above. The first 63 atoms are the film's.", "cell_in_the_plane_A": [[4.835, 0.0], [2.418, 6.968]], "symbols": "N Si N C N Si N N Si N C N Si N N Si N C N Si N N Si N C N Si N N Si N C N Si N N Si N C N Si N N Si N C N Si N N Si N C N Si N N Si N C N Si N Cu Cu Cu Cu Cu Cu Cu Cu Cu Cu Cu Cu Cu Cu Cu Cu Cu Cu Cu Cu Cu Cu Cu Cu Cu Cu Cu Cu Cu Cu Cu Cu", "positions_A": "4.12 1.47 39.42; 2.63 1.11 38.95; 1.93 -0.39 39.06; 4.56 5.38 39.00; 4.69 4.19 38.96; 4.84 2.57 38.40; 1.69 2.27 38.13; 4.12 2.52 36.79; 2.44 2.90 36.68; 2.17 4.57 36.53; 7.05 5.73 36.17; 4.63 -0.08 35.83; 4.86 1.59 35.55; 1.69 2.00 35.40; 4.12 2.03 34.04; 2.44 1.74 33.86; 2.12 0.15 33.34; 2.17 -1.05 33.42; 4.56 4.71 33.50; 4.86 3.13 32.94; 1.71 2.83 32.74; 4.12 2.90 31.40; 2.45 3.31 31.26; 2.20 4.97 31.03; 4.64 -0.84 30.69; 4.61 0.32 30.35; 4.86 1.99 30.13; 1.70 2.39 30.00; 4.12 2.47 28.65; 2.44 2.17 28.45; 2.14 0.60 27.88; 2.17 -0.60 28.00; 4.56 5.16 28.12; 4.86 3.59 27.55; 1.70 3.28 27.36; 4.12 3.37 26.01; 2.44 3.77 25.88; 2.20 5.44 25.65; 4.64 -0.37 25.31; 4.62 0.78 24.97; 4.86 2.45 24.75; 1.70 2.86 24.61; 4.12 2.94 23.26; 2.44 2.63 23.07; 2.14 1.06 22.50; 2.17 -0.14 22.60; 4.55 5.62 22.70; 4.86 4.04 22.16; 1.70 3.75 21.97; 4.11 3.79 20.62; 2.44 4.21 20.47; 2.21 5.88 20.22; 4.64 0.07 19.86; 4.60 1.22 19.48; 4.85 2.90 19.34; 1.70 3.28 19.22; 4.11 3.49 17.89; 2.42 3.24 17.64; 2.17 1.63 16.92; 2.24 0.48 17.40; 4.66 6.30 17.75; 4.86 4.74 16.94; 1.70 4.41 16.66; 4.35 3.12 6.00; 5.56 4.86 7.20; 4.35 3.12 8.52; 5.56 4.86 9.80; 4.35 3.11 11.11; 5.57 4.87 12.36; 4.34 3.10 13.68; 5.59 4.81 14.81; 1.93 3.12 6.00; 3.14 4.86 7.20; 1.93 3.12 8.52; 3.14 4.86 9.82; 1.94 3.11 11.09; 3.14 4.88 12.43; 1.95 3.10 13.62; 3.16 4.90 15.21; 4.35 6.60 6.00; 3.14 1.37 7.20; 4.35 6.60 8.52; 3.14 1.37 9.80; 4.35 6.60 11.10; 3.14 1.35 12.40; 4.35 6.59 13.74; 3.15 1.40 14.98; 6.77 6.60 6.00; 0.72 1.37 7.20; 6.77 6.60 8.52; 0.73 1.38 9.80; 6.78 6.61 11.09; 0.74 1.36 12.40; 6.79 6.63 13.73; 0.74 1.41 14.95"}, "run_times": ["structure search with the learned potential PET-MAD and D3 (95 atoms): 303 s on 16 vCPUs (AMD EPYC).", "r²SCAN+rVV10 relaxation of the stack in our DFT code (95 atoms): 922 s on 16 vCPUs (AMD EPYC).", "r²SCAN+rVV10 gating of the stack with frozen ions in our DFT code (95 atoms): 539 s on 16 vCPUs (AMD EPYC).", "r²SCAN+rVV10 gating of the stack with relaxed ions in our DFT code (95 atoms): 1,308 s on 32 vCPUs (AMD EPYC).", "r²SCAN+rVV10 dielectric response of the bulk crystal in our DFT code (14 atoms): 118 s on 16 vCPUs (AMD EPYC)."]}